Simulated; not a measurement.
{"formula": "Ag2Co3(P2O7)2", "space_group": "P-1", "property": "surface energy and band edges", "of": {"face": "(0 1 -1)", "termination": "O, with O at 0.23 Å and AgCoO2 at 0.50 Å beneath it as cut"}, "method": {"name": "r²SCAN+U (U = 2.3 eV on Co) on a slab", "program": "dft"}, "notes": ["The cut parts a slightly buckled plane of atoms, and a face that ends in the whole plane can have very different values.", "In the slab's middle, the orbitals that have a U started from the crystal's own filling. Near its faces they went on from a thinner slab's, which had started from that too. The free atoms were slightly shaken. The outer ions' other fillings weren't searched, and one may lie lower.", "The slab is bare and stoichiometric. A learned potential (PET-OMat) chose its cut and starting positions, from which r²SCAN+U relaxed it, with its middle held.", "The remaining notes are on the crystal's structure and ground state.", "In our tests on oxides, the gap in r²SCAN with a U missed measured ones by 0.5 eV on average, and was about as often too wide as too narrow.", "r²SCAN+U can choose the wrong magnetic order, or give one to a crystal that really has none."], "caution": "Some of these results are doubtful; see the notes after them.", "structure": {"cell": {"a": 5.326, "b": 6.421, "c": 16.422, "alpha": 81.02, "beta": 81.14, "gamma": 72.78}, "sites": [["Ag", "2i", 0.1067, 0.2689, 0.4767], ["Ag", "2i", 0.4052, 0.7309, 0.6315], ["Co", "2i", 0.0263, 0.6393, 0.3011], ["Co", "2i", 0.2015, 0.2824, 0.0872], ["Co", "2i", 0.2336, 0.9581, 0.841], ["P", "2i", 0.1791, 0.1031, 0.2793], ["P", "2i", 0.2932, 0.7818, 0.0418], ["P", "2i", 0.3622, 0.4261, 0.8248], ["P", "2i", 0.4217, 0.761, 0.4138], ["O", "2i", 0.0175, 0.0239, 0.727], ["O", "2i", 0.0397, 0.3073, 0.3226], ["O", "2i", 0.1192, 0.9855, 0.0809], ["O", "2i", 0.1588, 0.6029, 0.0499], ["O", "2i", 0.1742, 0.6494, 0.8438], ["O", "2i", 0.2134, 0.2849, 0.7959], ["O", "2i", 0.2816, 0.3463, 0.593], ["O", "2i", 0.2605, 0.613, 0.3977], ["O", "2i", 0.3066, 0.8678, 0.4927], ["O", "2i", 0.351, 0.1411, 0.1988], ["O", "2i", 0.3957, 0.5519, 0.2317], ["O", "2i", 0.3957, 0.9577, 0.3383], ["O", "2i", 0.4098, 0.8417, 0.9531], ["O", "2i", 0.4427, 0.3009, 0.9131]], "relaxed_in": "r²SCAN+U (U = 2.3 eV on Co)", "starting_structure": "a measured one from the Crystallography Open Database", "slab": {"atoms": 138, "thickness_A": 16.5, "surface_cell": {"a": 5.33, "b": 18.03, "gamma": 87.2}}}, "values": {"surface_energy_J_per_m2": null, "ionisation_energy_eV": null, "electron_affinity_eV": null}, "ground_state": {"method": "r²SCAN+U", "program": "dft", "energy_above_hull_meV_per_atom": 0, "magnetic_order": "antiferromagnetic", "kind_of_order_is_decided_in_this_method": false}, "notes_on_the_results": {"notes": ["Those differ slightly, which adds to the error of any difference between the runs, and can by itself fail a check.", "The slab, or the cell that it's set against, may not have kept the crystal's state of spins and orbitals. So its figures are unreliable, and none is given as a value.", "The cut breaks 10.4 Co–O (2.08 to 2.12 Å) and 4.2 Ag–O (2.45 to 2.66 Å) bonds per nm², besides 6.3 Ag–O (2.79 to 2.92 Å) contacts, for the two new faces together.", "The remaining notes are on the crystal's structure and ground state.", "The magnetic order is undecided, since the lowest states are too close to rank with confidence."], "on_the_method": {"known_error": "None applies, since it gives no value."}}, "run_times": {"this_property": ["The learned potential PET-OMat, first guess at the structure, which DFT may not use (46 atoms): 22 s on 4 vCPUs (AMD EPYC).", "The learned potential PET-OMat, screening and relaxations of candidate slabs, 4 runs: from 5.1 min (at most 96 atoms, 1 face) to 30 min (at most 200 atoms, 10 faces) on 16 vCPUs (AMD EPYC), summing to 49 min.", "r²SCAN+U relaxation in a fixed cell, 9 runs (spin-polarised): from 1.9 min (46 atoms, 12 k-points, cell with vacuum, 7 steps) to 20 min (138 atoms, 4 k-points, cell with vacuum, 16 steps) on 16 vCPUs (AMD EPYC), summing to 48 min.", "r²SCAN+U single point, 10 runs (spin-polarised): from 31 s (46 atoms, 6 k-points, cell with vacuum) to 3.5 min (138 atoms, 8 k-points, cell with vacuum) on 16 vCPUs (AMD EPYC), summing to 15 min.", "r²SCAN+U single point with band energies, 3 runs (spin-polarised): from 42 s (46 atoms, 16 k-points, bands at 1 k-point) to 7.7 min (138 atoms, 8 k-points, bands at 14 k-points, cell with vacuum) on 16 vCPUs (AMD EPYC), summing to 14 min.", "HSE06 single point (46 atoms, 16 k-points, spin-polarised): 2.8 min on 32 vCPUs (AMD EPYC).", "HSE06 single point (46 atoms, 6 k-points, spin-polarised, cell with vacuum): 46 min on 16 vCPUs (AMD EPYC).", "Together these used 47 vCPU-hours.", "These runs were for 4 cuts of its faces together."]}}